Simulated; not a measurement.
{"formula": "BiCrHfO6", "space_group": "P4_2nm", "property": "orbital make-up of the electronic states", "method": {"name": "r²SCAN+U (U = 1 eV on Cr), with Löwdin's projections of the states", "program": "our DFT code", "known_error": "In our tests on eleven compounds of Cr to Ni, VASP's U, which acts on other orbitals than our DFT code's, gave the d states 1 to 9 points more of the valence edge, in one made the lowest empty state another band's, and moved the d states' centre up by up to 0.4 eV and the anion's p down by up to 0.6 in the five where those were compared, while another choice of orbitals often changes a share by 10 to 60% of itself."}, "notes": ["Our DFT code projects the states on free atoms' orbitals, made orthogonal by Löwdin's method, and our own script averages over energy, so counts and shares are approximate.", "A shell's centre is the mean energy of the middle 80% of its filled states, over all its element's atoms, and its marks are the means around their 10% and 90% points. Its count includes its share of the bonds, so a formally empty shell has one too.", "What a shell has below the lowest energy that is counted, as in the 2s bands of N, O and F, is left out, so its count can be short.", "Energies are from the valence-band top, and states are counted down to −12 eV, or −17 for Bi 6s. A shell may have gaps between its marks, so its centre is a mean and needn't be a level. Weight in a distant band can pull a mark far out, and the centre too.", "The U lowers the filled states of the shell that it acts on and raises the empty ones, so these figures depend on its size.", "The shares of the highest filled and the lowest empty state are means over any states that are degenerate with them. Those within 0.3 eV can differ, since a flatter band nearby can outweigh that state.", "The rest of the states lies in shells that aren't named, such as most elements' outer s, or in no orbital, as between the atoms. Most metals' empty p shells aren't projected on, so their neighbours' counts and shares take in part of that weight.", "These states are calculated without spin–orbit coupling, which would split Bi 6p and Hf 5d.", "The remaining notes are on the crystal's structure and ground state.", "In our tests on oxides, the gap in r²SCAN with a U missed measured ones by 0.5 eV on average, and was about as often too wide as too narrow.", "r²SCAN+U can choose the wrong magnetic order, or give one to a crystal that really has none."], "structure": {"cell": {"a": 4.774, "c": 9.553}, "sites": [["Bi", "2a", 0, 0, 0], ["Cr", "2a", 0, 0, 0.3336], ["Hf", "2a", 0, 0, 0.6656], ["O", "4c", 0.1884, 0.1884, 0.4962], ["O", "4c", 0.1912, 0.1912, 0.1749], ["O", "4c", 0.203, 0.203, 0.8315]], "relaxed_in": "r²SCAN+U (U = 1 eV on Cr)", "starting_structure": "a calculated one from the Alexandria database"}, "values": {"filled_shells": {"Bi 6s": {"electrons_per_atom": 1.0, "centre_eV": -9.55, "lower_mark_eV": -9.8, "upper_mark_eV": -6.4}, "Bi 6p": {"electrons_per_atom": 1.1, "centre_eV": -4.94, "lower_mark_eV": -6.0, "upper_mark_eV": -2.6}, "Cr 3d": {"electrons_per_atom": 4.0, "centre_eV": -2.08, "lower_mark_eV": -4.8, "upper_mark_eV": -0.1}, "Hf 5d": {"electrons_per_atom": 1.6, "centre_eV": -3.87, "lower_mark_eV": -5.9, "upper_mark_eV": -1.9}, "O 2p": {"electrons_per_atom": 5.0, "centre_eV": -2.98, "lower_mark_eV": -5.4, "upper_mark_eV": -1.2}}, "shares_within_0.3_eV_of_the_valence_band_top_percent": {"Cr 3d": 54, "O 2p": 41, "Hf 5d": 2, "Bi 6p": 1, "the rest": 3}, "shares_within_0.3_eV_of_the_conduction_band_bottom_percent": {"O 2p": 44, "Bi 6s": 30, "Cr 3d": 10, "Hf 5d": 8, "the rest": 7}, "shares_of_the_highest_filled_state_percent": {"Cr 3d": 52, "O 2p": 44, "Hf 5d": 1, "the rest": 3}, "shares_of_the_lowest_empty_state_percent": {"O 2p": 42, "Bi 6s": 31, "Cr 3d": 11, "Hf 5d": 7, "the rest": 8}}, "ground_state": {"method": "r²SCAN+U", "program": "our DFT code", "energy_above_hull_meV_per_atom": 115, "magnetic_order": "antiferromagnetic"}, "run_times": {"this_property": ["Our DFT code, r²SCAN+U single point with density of states (36 atoms, 4×4×4 k-mesh, 9×9×9 k-mesh for the density of states, spin-polarised): 2.3 min on 16 vCPUs (AMD EPYC)."]}}